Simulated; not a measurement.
{"formula": "CdZnTe2", "space_group": "P-4m2", "property": "shifts of the vibrations at Γ with pressure", "method": {"name": "harmonic modes at Γ, from force constants by displacements in r²SCAN+rVV10, in cells with 2% less and more volume, with the shape and atoms relaxed", "program": "The DFT code, with our own scripts for the modes and their slopes", "known_error": "In our tests on 14 insulators without moments, half of 62 measured slopes, all under 10 cm⁻¹ per GPa, were met within 0.4, and nine in ten within 1.1."}, "notes": ["A Grüneisen parameter is −d ln ν/d ln V, and a slope is that times the frequency over the bulk modulus, both at zero pressure and 0 K.", "Under 50 cm⁻¹ neither a Grüneisen parameter nor a slope counts as a value, since a small error in the forces can change them much.", "In our tests, two codes' Grüneisen parameters differed by up to 0.15 for lines above 170 cm⁻¹, and mostly by up to 0.4 for those from 90 to 150, and none under 90 was compared. For a line near 90 cm⁻¹ that pressure softens fast, they were −5.9 and −4.4.", "Polar modes are taken at their transverse frequencies.", "The values leave out spin–orbit coupling.", "The remaining notes are on the crystal's structure and ground state.", "The gap in r²SCAN+rVV10 is typically 20 to 30% too narrow, by our tests.", "With spin–orbit coupling a gap in r²SCAN+rVV10 is usually too narrow, so it needn't be nearer the real one than the gap without."], "structure": {"cell": {"a": 4.436, "c": 6.346}, "sites": [["Cd", "1a", 0, 0, 0], ["Zn", "1c", 0.5, 0.5, 0.5], ["Te", "2g", 0, 0.5, 0.2705]], "relaxed_in": "r²SCAN+rVV10", "starting_structure": "an ordered model of a disordered alloy, made by putting other elements into a structure from the Materials Project or the Crystallography Open Database and relaxing it with the learned potential PET-OMat"}, "values": {"highest_mode_slope_cm-1_per_GPa": 5.2, "highest_mode_gruneisen_parameter": 1.42, "least_gruneisen_parameter_of_modes_from_50_cm-1": 1.4, "modes": [{"frequency_cm-1": 42, "symmetry": "E", "allowed_in": "Raman and infrared", "gruneisen_parameter": null, "slope_cm-1_per_GPa": null, "kinetic_energy_and_motion": "Te 46%, Cd 30%, Zn 24%"}, {"frequency_cm-1": 138, "symmetry": "A1", "allowed_in": "Raman", "gruneisen_parameter": 1.4, "slope_cm-1_per_GPa": 4.1, "kinetic_energy_and_motion": "Te 100%"}, {"frequency_cm-1": 145, "symmetry": "B2", "allowed_in": "Raman and infrared", "gruneisen_parameter": 1.5, "slope_cm-1_per_GPa": 4.7, "kinetic_energy_and_motion": "Cd 74%, Te 21%; stretches Cd–Te"}, {"frequency_cm-1": 149, "symmetry": "E", "allowed_in": "Raman and infrared", "gruneisen_parameter": 1.6, "slope_cm-1_per_GPa": 5.2, "kinetic_energy_and_motion": "Te 55%, Cd 44%; stretches Cd–Te"}, {"frequency_cm-1": 170, "symmetry": "E", "allowed_in": "Raman and infrared", "gruneisen_parameter": 2.2, "slope_cm-1_per_GPa": 7.9, "kinetic_energy_and_motion": "Zn 60%, Te 40%; stretches Zn–Te"}, {"frequency_cm-1": 172, "symmetry": "B2", "allowed_in": "Raman and infrared", "gruneisen_parameter": 1.42, "slope_cm-1_per_GPa": 5.2, "kinetic_energy_and_motion": "Zn 80%, Te 20%; stretches Zn–Te"}], "bulk_modulus_GPa": 47, "percent_change_of_axes_for_1_percent_of_volume": {"a": 0.35, "c": 0.3}}, "ground_state": {"method": "r²SCAN+rVV10", "program": "dft", "energy_above_hull_meV_per_atom": 12, "magnetic_order": "none"}, "notes_on_the_results": {"notes": ["A separate calculation of its harmonic spectrum, by frozen waves, found no imaginary mode at its own wavevectors.", "The remaining notes are on the crystal's structure and ground state.", "Another structure of this formula, one from the Materials Project in space group I-42d, lies 8 meV per atom below the crystal."]}, "run_times": {"this_property": ["r²SCAN+rVV10 relaxation in a fixed cell, 5 runs (4 atoms, 294 k-points): from 9 s (1 step) to 13 s (3 steps) on 4 vCPUs (AMD EPYC), summing to 57 s.", "r²SCAN+rVV10 finite-difference Γ-point phonons with their ground state, 4 runs (4 atoms): from 18 s (245 k-points) to 49 s (720 k-points) on 16 vCPUs (AMD EPYC), summing to 2.6 min.", "Together these used 45 vCPU-minutes."]}}